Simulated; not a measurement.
{"formula": "Cu2ZnGeS4", "space_group": "I-42m", "property": "self-trapping of a carrier as a small polaron", "of": {"carrier": "electron"}, "method": {"name": "r²SCAN supercell at one k-point, searched from several distortions in PBEsol, with the carrier's self-interaction avoided by taking its energy from an orbital of the distorted, neutral cell and its forces from a run with a twentieth of it, and corrected for the cell's size", "program": "VASP 6.6.1, with our DFT code for the permittivities, and pydefect 0.10.1 for the correction", "known_error": "In 34 cases in oxides and halides, of which only three were free holes, it agreed with measurement on whether a carrier traps itself."}, "notes": ["A starting distortion around a single atom was calculated for Ge and Cu, and for no other element.", "The remaining notes are on the crystal's structure and ground state.", "r²SCAN puts Cu's and Ag's filled d levels too high, so such a compound's gap is typically 0.6 to 1.1 eV too narrow, and can close."], "caution": "Some of these results are doubtful; see the notes after them.", "values": {"trapping_energy_eV": 0.0}, "structure": {"cell": {"a": 5.28, "c": 10.626}, "sites": [["Cu", "4d", 0, 0.5, 0.25], ["Zn", "2a", 0, 0, 0], ["Ge", "2b", 0, 0, 0.5], ["S", "8i", 0.2422, 0.2422, 0.373]], "relaxed_in": "r²SCAN", "starting_structure": "a calculated one from the Materials Project"}, "ground_state": {"method": "r²SCAN", "program": "our DFT code", "energy_above_hull_meV_per_atom": 0, "magnetic_order": "none"}, "notes_on_the_results": {"notes": ["The supercell has 48 atoms, and its images lie 9.9 Å apart. In that cell, at one mean-value k-point, away from Γ, VASP relaxed two starting distortions with PBEsol, in which none bound the electron, and then the likeliest that hadn't stayed localised with r²SCAN. In r²SCAN, at that k-point, the undistorted cell's lowest empty orbital is 48% on S, 29% on Ge, 15% on Cu and 8% on Zn, counting only what lies within spheres about the atoms, which would miss much of it if it is s-like. The electron's level is the energy of the lowest empty orbital of the distorted, neutral cell.", "A localised electron is only metastable, and costs 0.32 eV more than a free one at the conduction-band bottom. So the trapping energy is given as 0. Its level lies 0.10 eV below that edge, and the distortion costs 0.42 eV.", "22% of its orbital is on one Ge, with 45% in all on four S nearby. The Ge's 4 bonds to S, of 2.26 Å, lengthen by 0.13 Å.", "These energies already include pydefect's correction for the cell's small size, mostly for the ions' polarisation beyond it. It lowers the electron's energy by 0.05 eV and deepens its level by 0.11 eV, but those parts depend on the supercell, and only the totals belong to the crystal. The correction uses a high-frequency permittivity of 7.8 to 8.7 by axis, and a static permittivity of 10.0 to 10.7 by axis.", "Another form of this crystal is 5 meV per atom lower, so this one may be unstable to a distortion that this supercell can't hold."]}, "run_times": {"this_property": ["Our DFT code, r²SCAN single point (8 atoms, 75 k-points): 4 s on 4 vCPUs (AMD EPYC).", "Our DFT code, r²SCAN DFPT Γ-point phonons, permittivity and Born charges with their ground state (8 atoms, 245 k-points, 2,400-point non-uniform k-mesh for the field's response in a reduced basis): 9.8 min on 16 vCPUs (AMD EPYC).", "pydefect, finite-size charge corrections, 2 runs: 3 to 4 s each on 4 vCPUs (AMD EPYC)."]}}